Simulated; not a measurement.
{"formula": "CuPS4", "space_group": "C2/c", "property": "electric field gradients and quadrupole couplings", "method": {"name": "r²SCAN+rVV10", "program": "dft", "known_error": "In our tests on 74 crystals, 83 quadrupole couplings of various elements lay typically 10% from the measured ones, and within 25% four times in five, though small ones can be far off."}, "notes": ["The gradients are for atoms at rest. Vzz is the tensor's principal value of largest size. A coupling is the size of eQVzz/h, for the isotope's tabulated quadrupole moment Q (Stone, IAEA, INDC(NDS)-0833, 2021). A site's number counts its element's sites in the structure's order.", "The remaining notes are on the crystal's structure and ground state.", "r²SCAN+rVV10 puts Cu's and Ag's filled d levels too high, so such a compound's gap is typically 0.6 to 1.1 eV too narrow, and can close."], "caution": "The crystal's structure or ground state is in some doubt; see the notes after the results.", "structure": {"cell": {"a": 12.118, "b": 8.934, "c": 5.573, "beta": 106.93}, "sites": [["Cu", "4c", 0.25, 0.25, 0], ["P", "4e", 0, 0.7483, 0.25], ["S", "8f", 0.0986, 0.3687, 0.0508], ["S", "8f", 0.1305, 0.1342, 0.6752]], "relaxed_in": "r²SCAN+rVV10", "starting_structure": "a calculated one from the Alexandria database"}, "values": {"sites": {"Cu": {"Vzz_1e21_V_per_m2": -6.93, "asymmetry": 0.17, "Vzz_axis": "at 90° to its shortest bond (to S)", "isotope": "63Cu", "quadrupole_coupling_size_MHz": 36.8, "highest_NQR_line_MHz": 18.5}, "P": {"Vzz_1e21_V_per_m2": -0.74, "asymmetry": 0.39}, "S1": {"Vzz_1e21_V_per_m2": -17.5, "asymmetry": 0.53, "isotope": "33S", "quadrupole_coupling_size_MHz": 29.3, "highest_NQR_line_MHz": 15.3}, "S2": {"Vzz_1e21_V_per_m2": -17.5, "asymmetry": 0.54, "isotope": "33S", "quadrupole_coupling_size_MHz": 29.4, "highest_NQR_line_MHz": 15.4}}}, "ground_state": {"method": "r²SCAN+rVV10", "program": "dft", "energy_above_hull_meV_per_atom": 51, "magnetic_order": "none"}, "notes_on_the_results": {"notes": ["By Löwdin's projections, Cu's d orbitals hold 9.49 electrons, and dxy + dx²−y² − (dxz + dyz)/2 − dz² is −0.43, with z along the axis of Vzz. These counts move charge from anions to cations, so they compare only between sites with like neighbours, and to about 0.03 electron. A positive imbalance makes Vzz more positive, but uneven p orbitals, which aren't counted, often outweigh it.", "The remaining notes are on the crystal's structure and ground state.", "The crystal's relaxation began in space group P-1 with 12 atoms in the primitive cell, and ended within 0.03 Å of the higher symmetry of space group C2/c.", "Learned potentials relaxed some other structures of this formula and put them higher, and DFT didn't calculate them, so one may still be lower."]}, "run_times": {"this_property": ["r²SCAN+rVV10 single point with electric field gradients (12 atoms, 168 k-points): 14 s on 16 vCPUs (AMD EPYC).", "r²SCAN+rVV10 single point (12 atoms, 168 k-points): 16 s on 16 vCPUs (AMD EPYC).", "Together these used 8.0 vCPU-minutes."]}}